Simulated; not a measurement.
{"formula": "La2Y4Sn3O2", "space_group": "I4/mmm", "property": "plasma frequency and Fermi velocity", "method": {"name": "r²SCAN", "program": "The DFT code and BoltzTraP2 26.3.1", "known_error": "In our tests on 28 metals, its plasma frequencies missed the measured ones by 13% in the median and were mostly too high, most of all in the magnets Fe and FeSn, at 1.7 and 2.6 times the measured."}, "notes": ["BoltzTraP2 interpolated the bands from 87 irreducible k-points. The sums over the Fermi surface are at 300 K, without spin–orbit coupling. The plasma frequency is Drude's, unscreened. All electrons are taken to have one mean free path λ, which isn't calculated. Correlations that make electrons heavier are left out.", "These are the figures of the magnetic order that is given, and can change much with that order.", "The remaining notes are on the crystal's structure and ground state.", "r²SCAN can give a metal moments that are too large, or that the real one lacks, and can choose the wrong order."], "values": {"plasma_frequency_eV": 1.94, "rms_fermi_velocity_1e5_m_per_s": 2.92, "resistivity_times_mean_free_path_1e-16_ohm_m2": 40.9, "lowest_plasma_frequency_eV": 1.42, "highest_plasma_frequency_eV": 2.16, "resistivity_times_mean_free_path_along_best_axis_1e-16_ohm_m2": 34.2, "resistivity_times_mean_free_path_along_worst_axis_1e-16_ohm_m2": 66.9, "spin_polarisation_of_current_percent": 25}, "structure": {"cell": {"a": 4.693, "c": 25.731}, "sites": [["La", "4e", 0, 0, 0.3047], ["Y", "8g", 0, 0.5, 0.0808], ["Sn", "2a", 0, 0, 0], ["Sn", "4e", 0, 0, 0.1708], ["O", "4e", 0, 0, 0.4084]], "relaxed_in": "r²SCAN", "starting_structure": "a calculated one from the Alexandria database"}, "ground_state": {"method": "r²SCAN", "program": "dft", "energy_above_hull_meV_per_atom": 48, "magnetic_order": "ferromagnetic", "kind_of_order_is_decided_in_this_method": false}, "notes_on_the_results": {"notes": ["The plasma frequency is 2.16 eV in the ab plane and 1.42 along c, with a root mean square of 1.94.", "The resistivity times λ is 34.2 × 10⁻¹⁶ Ω m² in the ab plane and 66.9 along c, with a harmonic mean of 40.9.", "The mean plasma frequency is 1.54 eV for the majority spin and 1.19 eV for the minority spin, which add in squares. In these sums the two spins have 0.26 and 0.17 states per eV and atom, with root-mean-square velocities of 2.99 and 2.82 × 10⁵ m/s. With one relaxation time, the current's spin polarisation is 25%, in favour of the majority spin."]}, "run_times": {"this_property": ["r²SCAN single point with band energies, 3 runs (11 atoms, 324 k-points, spin-polarised): from 22 s (bands at 35 k-points) to 62 s (bands at 320 k-points) on 16 vCPUs (AMD EPYC), summing to 1.9 min.", "BoltzTraP2, band interpolation and Boltzmann transport, 2 runs (11 atoms, 12 bands): 3 s (35 irreducible k-points) and 3 s (87 irreducible k-points) on 4 vCPUs (AMD EPYC).", "Together these used 31 vCPU-minutes."]}}